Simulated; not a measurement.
{"formula": "MnGa4", "space_group": "Im-3m", "property": "Bader charges", "method": {"name": "r²SCAN, with Bader's analysis of the density", "program": "our DFT code", "known_error": "In our tests on over 100 crystals, our DFT code's and VASP's mean charges of an element differed by 0.01 e in the median, and by about 0.3 e at most, in perchlorates, where our DFT code's match a calculation with all the electrons."}, "notes": ["A Bader charge is not an oxidation state: in a salt it's usually smaller, and in an alloy it also counts how the atoms share the space.", "Our own script averages the atoms' charges, and gives any maximum of the density on a bond between two like atoms of a non-metal or metalloid to those atoms.", "Electrons between the atoms, as in an electride, count as an atom's unless the density has a maximum there.", "The remaining notes are on the crystal's structure and ground state.", "r²SCAN can give a metal moments that are too large, or that the real one lacks, and can choose the wrong order."], "structure": {"cell": {"a": 5.568}, "sites": [["Mn", "2a", 0, 0, 0], ["Ga", "8c", 0.25, 0.25, 0.25]], "relaxed_in": "r²SCAN", "starting_structure": "a calculated one from the Materials Project"}, "values": {"mean_charges_e": {"Mn": 0.02, "Ga": -0.01}, "mean_basin_volumes_Å3": {"Mn": 12.4, "Ga": 18.5}}, "ground_state": {"method": "r²SCAN", "program": "our DFT code", "energy_above_hull_meV_per_atom": 0, "magnetic_order": "antiferromagnetic"}, "run_times": {"this_property": ["Our DFT code, r²SCAN single point with Bader charges (10 atoms, 500 k-points, spin-polarised): 73 s on 4 vCPUs (AMD EPYC)."]}}